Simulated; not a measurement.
{"formula": "Sr2MgAu3Sb4", "space_group": "P-4m2", "property": "orbital make-up of the electronic states", "method": {"name": "r²SCAN+rVV10, with Löwdin's projections of the states", "program": "our DFT code", "known_error": "In our tests on 61 crystals, our DFT code and VASP agreed within 0.05 eV on a centre and 1 point on a share nine times in ten, but another choice of orbitals often changes a share by 10 to 60% of itself, and typically moves a centre by 0.1 eV, or by 0.3 for an early metal's d and 0.7 for a metal's p."}, "notes": ["Our DFT code projects the states on free atoms' orbitals, made orthogonal by Löwdin's method, and our own script averages over energy, so counts and shares are approximate.", "A shell's centre is the mean energy of the middle 80% of its filled states, over all its element's atoms, and its marks are the means around their 10% and 90% points. Its count includes its share of the bonds, so a formally empty shell has one too.", "Energies are from the Fermi level, and states are counted down to −12 eV, or −17 for Sb 5s and Sb 5p. A shell may have gaps between its marks, so its centre is a mean and needn't be a level. Weight in a distant band can pull a mark far out, and the centre too.", "Densities of states are of both spins, and are converged to about 5%, except beside narrow peaks and in dips. Those at the Fermi level are averaged over about 0.1 eV, so beside a steep edge they take in its tail.", "The rest of the states lies in shells that aren't named, such as most elements' outer s, or in no orbital, as between the atoms. Most metals' empty p shells aren't projected on, so their neighbours' counts and shares take in part of that weight.", "The empty d shell of Sr is projected on for the shares, and not for the counts.", "The d shell of Sr is wide enough to take in part of the neighbours' states, so its weight at the Fermi level can be too high.", "These states are calculated without spin–orbit coupling, which would split Au 5d and Sb 5p."], "structure": {"cell": {"a": 4.708, "c": 11.729}, "sites": [["Sr", "2g", 0, 0.5, 0.2591], ["Mg", "1a", 0, 0, 0], ["Au", "1b", 0.5, 0.5, 0], ["Au", "2g", 0, 0.5, 0.6362], ["Sb", "1c", 0.5, 0.5, 0.5], ["Sb", "1d", 0, 0, 0.5], ["Sb", "2g", 0, 0.5, 0.8625]], "relaxed_in": "r²SCAN+rVV10", "starting_structure": "a calculated one from the Alexandria database"}, "values": {"filled_shells": {"Au 5d": {"electrons_per_atom": 9.7, "centre_eV": -5.32, "lower_mark_eV": -6.3, "upper_mark_eV": -3.6}, "Sb 5s": {"electrons_per_atom": 1.8, "centre_eV": -9.91, "lower_mark_eV": -11.6, "upper_mark_eV": -3.6}, "Sb 5p": {"electrons_per_atom": 4.1, "centre_eV": -3.6, "lower_mark_eV": -6.6, "upper_mark_eV": -1.1}}, "states_at_the_fermi_level_per_eV_per_atom": 0.14, "mean_states_per_eV_per_atom_in_ranges_from_the_fermi_level": {"−1.5 to 0 eV": 0.27, "−0.3 to 0 eV": 0.16, "0 to 0.3 eV": 0.13, "0 to 1.5 eV": 0.4}, "shares_at_the_fermi_level_percent": {"Sb 5p": 51, "Sr 4d": 15, "Au 5d": 9, "Sb 5s": 8, "the rest": 17}, "states_at_the_fermi_level_per_eV_per_atom_of_its_element": {"Sr 4d": 0.1, "Au 5d": 0.042, "Sb 5s": 0.027, "Sb 5p": 0.17}}, "ground_state": {"method": "r²SCAN+rVV10", "program": "our DFT code", "energy_above_hull_meV_per_atom": 115, "magnetic_order": "none"}, "notes_on_the_results": {"notes": ["Within 1.5 eV of the Fermi level the density of states, per eV and atom and averaged over about 0.1 eV, is highest (0.65) at +0.90 eV. Within 1.5 eV of the Fermi level it is lowest (0.12) at +0.15 eV."]}, "run_times": {"this_property": ["Our DFT code, r²SCAN+rVV10 single point with density of states, 2 runs (10 atoms, 192 k-points, 1,176-point k-mesh for the density of states): 52 to 56 s each on 16 vCPUs (Intel Xeon).", "Of these, the runs added for the analysis of the shells (methods run: r²SCAN+rVV10) used 15 vCPU-minutes.", "Of these, the runs added for the analysis of the Fermi level (methods run: r²SCAN+rVV10) used 14 vCPU-minutes.", "A calculation may also rest on runs that weren't added for it."]}}